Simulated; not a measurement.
{"formula": "AlMo4Te4Se4", "space_group": "F-43m", "property": "Bader charges", "method": {"name": "r²SCAN, with Bader's analysis of the density", "program": "our DFT code", "known_error": "In our tests on over 100 crystals, our DFT code's and VASP's mean charges of an element differed by 0.01 e in the median, and by about 0.3 e at most, in perchlorates, where our DFT code's match a calculation with all the electrons."}, "notes": ["A Bader charge is not an oxidation state: in a salt it's usually smaller, and in an alloy it also counts how the atoms share the space.", "Our own script averages the atoms' charges, and gives any maximum of the density on a bond between two like atoms of a non-metal or metalloid to those atoms.", "The values leave out spin–orbit coupling.", "The remaining notes are on the crystal's structure and ground state.", "r²SCAN can choose the wrong magnetic order, or give one to a crystal that really has none."], "caution": "The crystal's structure or ground state is in some doubt; see the notes after the results.", "structure": {"cell": {"a": 10.758}, "sites": [["Al", "4a", 0, 0, 0], ["Mo", "16e", 0.4051, 0.4051, 0.4051], ["Te", "16e", 0.137, 0.137, 0.137], ["Se", "16e", 0.6301, 0.6301, 0.6301]], "relaxed_in": "r²SCAN", "starting_structure": "a calculated one, made by putting other elements into a structure from the Materials Project or the Crystallography Open Database and relaxing it with the learned potential PET-OMat"}, "values": {"mean_charges_e": {"Al": 2.02, "Mo": 0.93, "Te": -0.84, "Se": -0.59}, "mean_basin_volumes_Å3": {"Al": 7.7, "Mo": 15.1, "Te": 33.8, "Se": 27.0}}, "ground_state": {"method": "r²SCAN", "program": "our DFT code", "energy_above_hull_meV_per_atom": 6, "magnetic_order": "ferromagnetic", "kind_of_order_is_decided_in_this_method": false}, "notes_on_the_results": {"notes": ["The remaining notes are on the crystal's structure and ground state.", "The magnetic order is undecided, since the lowest states are too close to rank with confidence.", "A distortion to a lower symmetry strains the crystal by up to 0.9% and shifts atoms by up to 0.05 Å, which is averaged out in the structure that is given.", "In r²SCAN, a gap as narrow as this crystal's is often half the real one, or less."]}, "run_times": {"this_property": ["Our DFT code, r²SCAN single point with Bader charges (13 atoms, 5×5×5 k-mesh, spin-polarised): 43 s on 16 vCPUs (AMD EPYC)."]}}